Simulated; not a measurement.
{"formula": "Ge3F8", "space_group": "P2_1/c", "property": "point defect", "of": {"defect": "F vacancy", "site": ["F", "4e", 0.3317, 0.1867, 0.0375]}, "method": {"name": "r²SCAN+rVV10 supercell at one k-point, searched from several starting structures in PBEsol, corrected for its size, and set against HSE06's band edges", "program": "VASP 6.6.1, with our DFT code for the band edges and the permittivity, and pydefect 0.10.1 for the correction", "known_error": "Seven anion vacancies' levels were 0.6 eV from measured ones on average; formation energies were 0.5 eV off for Schottky and Frenkel pairs, nearly all in halides, and a like calculation of neutral oxygen vacancies was 0.8 eV off."}, "notes": ["The remaining notes are on the crystal's structure and ground state.", "The gap of a halide in r²SCAN+rVV10 is typically 25 to 35% too narrow, by our tests."], "caution": "Some of these results are doubtful; see the notes after them.", "values": {"host_band_gap_eV": 5.88, "stable_charges": [1, -1], "transition_levels": [{"charges": "+1/-1", "above_valence_band_eV": 2.79, "below_conduction_band_eV": 3.09}], "formation_energy_with_fermi_level_at_valence_band_top_eV": {"+1": -1.78, "0": 1.49, "-1": 3.79}, "formation_energy_with_fermi_level_in_mid_gap_eV": 0.85, "growth_for_these_energies": {"favours_the_defect": "most", "chemical_potentials_from_elements_at_0_K_eV": {"F": -3.33}, "in_equilibrium_with": ["elemental Ge"]}, "opposite_growth": {"chemical_potentials_from_elements_at_0_K_eV": {"F": -3.0}, "in_equilibrium_with": ["solid GeF₄ from our own calculations"], "adds_to_formation_energy_eV": 0.34}, "capture_of_a_carrier": {"charge_before": 0, "captures": "hole", "zero_phonon_line_eV": 3.27, "relaxation_energy_eV": 2.59, "mean_phonon_energy_meV": 40, "huang_rhys_factor": 65.3, "classical_barrier_to_nonradiative_capture_eV": 0.04, "emission_peak_if_radiative_eV": null, "emission_width_at_300_K_eV": null}}, "structure": {"cell": {"a": 4.86, "b": 5.038, "c": 12.606, "beta": 111.89}, "sites": [["Ge", "2a", 0, 0, 0], ["Ge", "4e", 0.3748, 0.0926, 0.3317], ["F", "4e", 0.0159, 0.5602, 0.3623], ["F", "4e", 0.219, 0.6952, 0.0584], ["F", "4e", 0.3317, 0.1867, 0.0375], ["F", "4e", 0.4127, 0.0799, 0.752]], "relaxed_in": "r²SCAN+rVV10", "starting_structure": "a calculated one from the Materials Project"}, "ground_state": {"method": "r²SCAN+rVV10", "program": "our DFT code", "energy_above_hull_meV_per_atom": 0, "magnetic_order": "none"}, "notes_on_the_results": {"notes": ["Charges from +3 to −1 were calculated, in a supercell of 88 atoms whose images lie 10.1 Å apart. There, at one mean-value k-point, away from Γ, VASP relaxed ten defect structures with PBEsol, and then, with r²SCAN+rVV10, the best at each charge that the defect held. A relaxation stops, often at its first step in the second functional, once it is predicted to gain under 4 meV more in the first or 8 meV in the second, and that gain is counted. One that runs out of steps may have up to 50 meV left. The size correction (after Kumagai and Oba) uses a static permittivity of 6 to 34 by axis. Of three sites it is on the one that is lowest at a charge of +1, by 0.14 and 0.20 eV in PBEsol. Its other charges were started only there, and on another site its levels may differ. Of the four sites that F has, only three were calculated.", "Aligned by the mean electrostatic potential, HSE06's valence-band top lies 0.44 eV below r²SCAN+rVV10's, and its conduction-band bottom 0.47 eV above r²SCAN+rVV10's, whose gap is 4.96 eV with the supercell's settings. Unless it is said below, a deep level stays put while those edges move, so its depth changes by that edge's shift.", "The level (+1/−1) takes more than one electron at once (negative U), and there the charge 0 lies 0.48 eV higher.", "At a charge of +1, its nearest Ge (at first 1.77 Å away) moves about 0.35 Å outwards. At a charge of −1, its nearest Ge (at first 1.77 Å away) moves about 0.25 Å inwards.", "At a charge of 0 the defect can capture a hole from the valence-band top, which frees 3.27 eV. The atoms then move, by 6.0 amu^½ Å in mass-weighted distance, and give 2.59 eV to phonons, so the emission peaks at 0.68 eV. Of that relaxation, 0.54 eV is the correction for the cell's size, mostly for the ions' polarisation beyond it. The motion and its forces are only those within the cell. By the forces that set off that motion, the phonons' mean energy is 40 meV, and so the Huang–Rhys factor is 65. That makes the band 0.75 eV wide at half its height in the cold, and 0.94 eV at 300 K. The two states' parabolas cross 0.04 eV up, which is the classical barrier to capture without light. Any error in HSE06's gap passes into these energies. This capture is at the level (+1/0), 3.27 eV above the valence-band top and 2.60 eV below the conduction-band bottom. That isn't among the levels above, since the state at a charge of 0 misses being stable by 0.48 eV where it comes nearest. In that state, with one unpaired electron and 50% of the atoms' spin on one Ge, its nearest Ge (at first 1.77 Å away) moves by under 0.05 Å on average. Stiff modes rule the phonons' mean energy, so the Huang–Rhys factor is a lower bound. By these energies so much of what the capture frees goes to phonons that it would hardly give light, so its peak and width are only for information. The hole is taken from its band's edge, though by this method it first traps itself in this crystal, by 1.51 eV, which would lower the zero-phonon line by as much. In our tests in GaN, this method's emission peaks were 0.15 to 0.9 eV too low.", "F₂ is taken as no richer than at 1000 K and 1 bar, and all else is at 0 K. With the Fermi level less than 1.78 eV above the valence-band top, or less than 2.08 eV below the conduction-band bottom, its energy is below zero, so it would form until it had pushed the Fermi level back.", "HSE06 often makes so wide a gap too narrow, by a few tenths of an eV or, in the widest, by over 2 eV, so levels may lie further from one edge or both than is given, and one just inside the true gap may be missed. The edges' error also passes into the formation energies of charged states, and of those with a shallow or localised carrier."]}, "run_times": {"this_property": ["Our DFT code, r²SCAN single point (22 atoms, 32 k-points): 11 s on 4 vCPUs (AMD EPYC).", "Our DFT code, r²SCAN single point (22 atoms, 128 k-points): 10 s on 16 vCPUs (AMD EPYC).", "Our DFT code, r²SCAN single point with band energies, 3 runs (22 atoms, 32 k-points): from 8 s (bands at 27 k-points) to 13 s (bands at 91 k-points) on 16 vCPUs (AMD EPYC), summing to 31 s.", "Our DFT code, HSE06 single point with band energies (22 atoms, 18 k-points, bands at 3 k-points): 80 s on 16 vCPUs (AMD EPYC).", "Our DFT code, r²SCAN single point with band energies (22 atoms, 64 k-points, bands at 4 k-points): 3 s on one H100 GPU.", "Our DFT code, r²SCAN DFPT Γ-point phonons, permittivity and Born charges with their ground state (22 atoms, 32 k-points, further k-points of its own for the field's response): 2.0 min on 16 vCPUs (Intel Xeon).", "pydefect, finite-size charge corrections, 11 runs: 2 s each on 4 vCPUs (Intel Xeon), summing to 22 s.", "Its runs, timed or not, include those on the perfect crystal, and any on an element, but not those behind its hull of competing phases."]}}